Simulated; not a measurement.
{"formula": "CsFe2S3", "space_group": "Cmcm", "property": "phonon spectrum", "method": {"name": "harmonic phonons by finite displacements in r²SCAN+rVV10", "program": "The DFT code for the forces and phonopy 4.13 for the interpolation, with our own scripts for the force constants and sums", "known_error": "In our tests of r²SCAN on magnetic insulators, mostly with a U, the highest optical frequency at Γ, without any longitudinal shift, was typically 1% from the measured one and at worst 35% (17 crystals), and the entropy, which lacks the spins' part, up to 22% too low (4)."}, "notes": ["The force constants are from frozen waves at 8 distinct wavevectors, on a superlattice that is at least 11 Å across.", "Its magnetic state has less symmetry than its space group, as has any distortion that comes with it, which can split modes, and where it makes two kinds of one named point, the softer is listed.", "The LO–TO splitting is from Born charges and ε∞ found by perturbation theory with PBEsol+U, on the crystal as relaxed in PBEsol+U, with a U of 3.5 eV on Fe, so the longitudinal modes and the highest frequency are less sure than the rest.", "The optical frequencies at Γ are without the shift of the longitudinal modes.", "The sums over the modes are given whether or not the crystal survives to each temperature, and leave out anharmonicity, thermal expansion and the spins' part.", "An instability between the calculated wavevectors could be missed, as could a weak one to a uniform strain.", "The Debye temperature is that of a Debye spectrum with the same mean frequency, and can lie far from the usual one, which rests on the sound waves.", "The dispersion's lines are in the reciprocal axes of the conventional cell, and run from Γ up to the wave that doubles the primitive cell. A point with * is interpolated, which is least sure for the lowest branches, and can make a real mode imaginary. At ζ = 0 the longitudinal modes have their shift for that direction. The moments make some equivalent directions unlike. Each line is only one of those, and its indices don't say which.", "Wavevectors q are in the reciprocal axes of the conventional cell. After ≡ comes the shortest equivalent one.", "The remaining notes are on the crystal's structure and ground state.", "Without a U, the gap in r²SCAN+rVV10 of a compound with moments on an open d shell can be several times too narrow.", "r²SCAN+rVV10 can choose the wrong magnetic order, or give one to a crystal that really has none."], "values": {"has_imaginary_modes": false, "highest_frequency_cm-1": 415, "optical_frequencies_at_gamma_cm-1": [39, 56, 59, 69, 72, 75, 77, 102, 114, 114, 135, 142, 147, 153, 158, 159, 202, 212, 213, 290, 294, 304, 307, 309, 321, 325, 329, 335, 345, 371, 394, 404, 410], "highest_longitudinal_frequency_at_gamma_cm-1": 413, "frequencies_at_zone_boundary_cm-1": {"q = (1/2, 1/2, 0)": [22, 42, 45, 50, 57, 58, 60, 64, 73, 73, 104, 113, 114, 135, 145, 150, 153, 158, 161, 202, 211, 212, 289, 294, 304, 306, 309, 321, 325, 330, 334, 344, 380, 394, 403, 415], "q = (1, 0, 0) ≡ (0, 1, 0)": [35, 44, 47, 51, 58, 63, 65, 67, 68, 72, 100, 115, 116, 137, 145, 150, 153, 158, 163, 202, 210, 211, 288, 293, 304, 305, 310, 321, 325, 330, 334, 344, 376, 397, 404, 413], "q = (0, 0, 1/2)": [49, 49, 57, 57, 60, 60, 74, 74, 84, 84, 100, 100, 118, 118, 151, 151, 154, 154, 169, 169, 210, 210, 299, 299, 302, 302, 321, 321, 327, 327, 350, 350, 390, 390, 395, 395], "q = (1/2, 1/2, 1/2)": [50, 50, 54, 54, 60, 60, 75, 75, 90, 90, 104, 104, 117, 117, 151, 151, 156, 156, 170, 170, 209, 209, 297, 297, 301, 301, 321, 321, 327, 327, 348, 348, 390, 390, 393, 393], "q = (1, 0, 1/2)": [53, 53, 56, 56, 56, 56, 78, 78, 88, 88, 105, 105, 122, 122, 150, 150, 153, 153, 172, 172, 209, 209, 297, 297, 300, 300, 321, 321, 327, 327, 348, 348, 389, 389, 394, 394]}, "dispersion_cm-1": {"(ζ, 0, 0)": {"ζ = 0": [0, 0, 0, 39, 56, 59, 69, 71, 77, 85, 102, 114, 114, 135, 142, 148, 153, 158, 159, 202, 212, 213, 294, 297, 304, 307, 309, 321, 325, 329, 335, 345, 386, 394, 404, 410], "ζ = 1/2*": [29, 42, 44, 48, 54, 58, 58, 66, 71, 75, 104, 113, 114, 136, 145, 150, 153, 158, 161, 202, 210, 212, 291, 294, 304, 306, 309, 321, 325, 330, 334, 345, 382, 396, 401, 414], "ζ = 1": [35, 44, 47, 51, 58, 63, 65, 67, 68, 72, 100, 115, 116, 137, 145, 150, 153, 158, 163, 202, 210, 211, 288, 293, 304, 305, 310, 321, 325, 330, 334, 344, 376, 397, 404, 413]}, "(0, ζ, 0)": {"ζ = 0": [0, 0, 0, 39, 56, 59, 71, 75, 77, 80, 102, 114, 116, 135, 142, 147, 153, 158, 159, 202, 212, 213, 290, 294, 304, 307, 309, 321, 325, 329, 335, 346, 371, 394, 410, 413], "ζ = 1/2*": [23, 25, 32, 50, 56, 58, 64, 69, 77, 81, 101, 114, 116, 136, 144, 148, 153, 158, 161, 202, 211, 212, 289, 294, 304, 306, 309, 321, 325, 329, 335, 345, 373, 395, 408, 413], "ζ = 1": [35, 44, 47, 51, 58, 63, 65, 67, 68, 72, 100, 115, 116, 137, 145, 150, 153, 158, 163, 202, 210, 211, 288, 293, 304, 305, 310, 321, 325, 330, 334, 344, 376, 397, 404, 413]}, "(0, 0, ζ)": {"ζ = 0": [0, 0, 0, 39, 56, 59, 69, 75, 75, 77, 102, 114, 114, 135, 142, 147, 153, 158, 159, 202, 212, 213, 290, 294, 306, 307, 309, 321, 325, 335, 345, 365, 371, 394, 404, 410], "ζ = 1/4*": [26, 37, 49, 54, 55, 59, 68, 69, 82, 91, 100, 107, 113, 121, 129, 146, 161, 163, 165, 197, 207, 209, 292, 293, 306, 312, 312, 318, 326, 334, 345, 360, 376, 393, 400, 404], "ζ = 1/2": [49, 49, 57, 57, 60, 60, 74, 74, 84, 84, 100, 100, 118, 118, 151, 151, 154, 154, 169, 169, 210, 210, 299, 299, 302, 302, 321, 321, 327, 327, 350, 350, 390, 390, 395, 395]}}, "density_of_states": {"bin_width_cm-1": 25, "percent_of_modes": [1, 6, 16, 6, 10, 6, 9, 1, 7, 0, 0, 6, 11, 10, 1, 8, 3]}, "mean_frequency_cm-1": 200, "mean_frequency_by_element_cm-1": {"Cs": 59, "Fe": 213, "S": 238}, "debye_temperature_of_the_mean_frequency_K": 383, "widest_gap_cm-1": 75, "branch_groups": [{"branches": 22, "range_cm-1": [0, 213], "kinetic_energy_percent": {"S": 38, "Fe": 35, "Cs": 27}}, {"branches": 14, "range_cm-1": [288, 415], "kinetic_energy_percent": {"S": 69, "Fe": 31}}], "zero_point_energy_meV_per_atom": 37.2, "vibrational_free_energy_meV_per_atom": {"50 K": 36, "100 K": 32, "200 K": 12, "298 K": -17, "600 K": -149, "1000 K": -383}, "vibrational_entropy_J_per_K_mol_atoms": {"50 K": 5.0, "100 K": 12.5, "200 K": 24.5, "298 K": 33.1, "600 K": 49.6, "1000 K": 62.1}, "isochoric_heat_capacity_J_per_K_mol_atoms": {"50 K": 7.7, "100 K": 14.0, "200 K": 20.3, "298 K": 22.6, "600 K": 24.3, "1000 K": 24.7}, "isochoric_specific_heat_at_298_K_J_per_g_K": 0.398, "mean_on_site_force_constant_N_per_m": {"Cs": 29, "Fe": 191, "S": 131}, "rms_displacement_along_one_axis_at_298_K_Å": {"Cs": 0.144, "Fe": 0.115, "S": 0.128}, "rms_displacement_along_one_axis_at_0_K_Å": {"Cs": 0.048, "Fe": 0.047, "S": 0.057}, "rms_displacement_by_axis_at_298_K_Å": {"Cs": {"a": 0.141, "b": 0.154, "c": 0.138}, "Fe": {"a": 0.112, "b": 0.138, "c": 0.089}, "S": {"a": 0.127, "b": 0.146, "c": 0.107}}}, "structure": {"cell": {"a": 9.443, "b": 11.457, "c": 5.501}, "sites": [["Cs", "4c", 0, 0.1656, 0.25], ["Fe", "8e", 0.3594, 0, 0], ["S", "4c", 0, 0.614, 0.25], ["S", "8g", 0.2325, 0.8918, 0.25]], "relaxed_in": "r²SCAN+rVV10", "starting_structure": "a measured one from the Crystallography Open Database"}, "ground_state": {"method": "r²SCAN+rVV10", "program": "dft", "energy_above_hull_meV_per_atom": 0, "magnetic_order": "antiferromagnetic"}, "notes_on_the_results": {"notes": ["The zone's boundary is listed only where a wave doubles the cell. The softest mode there has 37% of its kinetic energy on Fe, 35% on Cs and 29% on S.", "The forces are those of its calculated antiferromagnetic order at 0 K."]}, "run_times": {"this_property": ["r²SCAN+rVV10 single point, 92 runs (spin-polarised): from 17 s (24 atoms, 48 k-points) to 59 s (48 atoms, 24 k-points) on 16 vCPUs (AMD EPYC), summing to 62 min.", "PBEsol+U single point (24 atoms, 18 k-points, spin-polarised): 29 s on 4 vCPUs (AMD EPYC).", "PBEsol+U single point (24 atoms, 72 k-points, spin-polarised): 21 s on 16 vCPUs (AMD EPYC).", "PBEsol+U relaxation (24 atoms, 18 k-points, spin-polarised, 5 steps): 21 s on 16 vCPUs (AMD EPYC).", "PBEsol+U single point with band energies, 3 runs (24 atoms, 72 k-points, spin-polarised): from 27 s (bands at 18 k-points) to 51 s (bands at 58 k-points) on 16 vCPUs (AMD EPYC), summing to 1.9 min.", "PBEsol+U DFPT permittivity and Born charges with their ground state (24 atoms, 48 k-points, further k-points of its own for the field's response, spin-polarised): 2.4 min on 16 vCPUs (AMD EPYC).", "phonopy, phonon spectrum and thermal properties from given force constants (12 atoms): 3 s on 4 vCPUs (AMD EPYC).", "phonopy, phonon density of states from given force constants (12 atoms): 2 s on 4 vCPUs (AMD EPYC).", "phonopy, phonon dispersion from given force constants (12 atoms): 2 s on 4 vCPUs (AMD EPYC).", "Together these used 18 vCPU-hours."]}}